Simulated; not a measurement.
{"formula": "FeAl2F9", "space_group": "P-3m1", "property": "band gap", "method": {"name": "HSE06, without phonons or spin–orbit coupling", "program": "dft", "known_error": "In our tests on 44 magnetic insulators of 3d metals, HSE06 missed the measured gap, mostly an edge of absorption, by 0.7 eV on average, and was usually too wide."}, "notes": ["Whether the gap is direct is judged in the zone of the magnetic cell, which is twice as large as the crystal's primitive cell and folds its bands.", "Excitations within a partly filled d shell can absorb light far below this gap.", "The remaining notes are on the crystal's structure and ground state.", "r²SCAN+U can choose the wrong magnetic order, or give one to a crystal that really has none."], "structure": {"cell": {"a": 5.204, "c": 6.405}, "sites": [["Fe", "1a", 0, 0, 0], ["Al", "2d", "1/3", "2/3", 0.3423], ["F", "3f", 0.5, 0, 0.5], ["F", "6i", 0.1721, 0.8279, 0.1773]], "relaxed_in": "r²SCAN+U (U = 2.5 eV on Fe)", "starting_structure": "a calculated one, made by putting other elements into a structure from the Materials Project or the Crystallography Open Database and relaxing it with the learned potential PET-OMat"}, "values": {"band_gap_eV": 5.68, "gap_type": "indirect, but nearly direct", "least_direct_gap_eV": 5.69, "sizes_of_the_largest_moments_within_atomic_spheres_μB": {"Fe": 4.16}}, "ground_state": {"method": "r²SCAN+U", "program": "dft", "energy_above_hull_meV_per_atom": 25, "band_gap_eV": 4.24, "magnetic_order": "antiferromagnetic"}, "run_times": {"this_property": ["HSE06 single point with band energies (24 atoms, 24 k-points, bands at 3 k-points, spin-polarised): 43 s on 16 vCPUs (AMD EPYC)."]}}